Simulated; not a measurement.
{"formula": "K2Se5S4", "space_group": "P1", "property": "band gap", "method": {"name": "HSE06, without phonons or spin–orbit coupling, but for the values that name the coupling", "program": "dft", "known_error": "In our tests on 150 semiconductors to which it gave 1 to 4 eV, HSE06 missed the measured gap by 0.3 eV on average, and was up to about 1 eV too narrow in ionic ones."}, "notes": ["HSE06's band edges were sought on its k-mesh, at points where the ground state's bands lie at or near their edges, and where its own levels pointed to a narrower gap. So a place that symmetry doesn't fix is usually taken from those bands, and is only rough.", "Coordinates of k are in the reciprocal axes of the conventional cell."], "caution": "The crystal's structure or ground state is in some doubt; see the notes after the results.", "structure": {"cell": {"a": 6.326, "b": 6.193, "c": 9.139, "alpha": 91.12, "beta": 98.71, "gamma": 115.27}, "sites": [["K", "1a", 0, 0, 0], ["K", "1a", 0.4042, 0.8918, 0.578], ["Se", "1a", 0.3131, 0.5304, 0.2074], ["Se", "1a", 0.4018, 0.7842, -0.0339], ["Se", "1a", 0.6108, 0.4478, 0.116], ["Se", "1a", 0.6545, 0.1531, 0.2595], ["Se", "1a", 0.8777, 0.8083, 0.6421], ["S", "1a", 0.1493, 0.4728, 0.8022], ["S", "1a", 0.2213, 0.2273, 0.3825], ["S", "1a", 0.8304, 0.4955, 0.7702], ["S", "1a", 0.9728, 0.3161, 0.4471]], "relaxed_in": "r²SCAN+rVV10", "starting_structure": "a calculated one from the Alexandria database"}, "values": {"band_gap_eV": 1.76, "gap_type": "indirect", "valence_top_at": "near k = (−0.25, 0.48, 0.28)", "conduction_bottom_at": "zone-boundary point k = (0.5, 0, −0.5)", "least_direct_gap_eV": 1.89, "least_direct_gap_at": "near k = (0.4, −0.57, 0.17)", "band_gap_with_spin_orbit_eV": 1.74}, "ground_state": {"method": "r²SCAN+rVV10", "program": "dft", "energy_above_hull_meV_per_atom": 69, "band_gap_eV": 1.17, "magnetic_order": "none"}, "notes_on_the_results": {"notes": ["The gap with spin–orbit coupling is HSE06's, less the 0.02 eV that the coupling takes from the gap in r²SCAN on this structure.", "The remaining notes are on the crystal's structure and ground state.", "The crystal's relaxation moved far from the starting structure."]}, "run_times": {"this_property": ["HSE06 single point with band energies (11 atoms, 60 k-points, bands at 8 k-points): 42 s on 32 vCPUs (Intel Xeon).", "r²SCAN single point (11 atoms, 40 k-points): 23 s on 4 vCPUs (Intel Xeon).", "r²SCAN single point (11 atoms, 144 k-points): 21 s on 16 vCPUs (Intel Xeon).", "r²SCAN single point with band energies, 2 runs (11 atoms, 40 k-points): 16 s (bands at 45 k-points) and 23 s (bands at 118 k-points) on 16 vCPUs (Intel Xeon).", "r²SCAN+SOC single point with band energies (11 atoms, 40 k-points, with a search for the band edges over many further k-points): 2.2 min on 16 vCPUs (Intel Xeon).", "Together these used 76 vCPU-minutes.", "Of these, the runs added for a study of the band edges with spin–orbit coupling (methods run: r²SCAN, r²SCAN+SOC) used 53 vCPU-minutes.", "A calculation may also rest on runs that weren't added for it."]}}